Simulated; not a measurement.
{"formula": "ErAgGe", "space_group": "P-62m", "property": "Seebeck coefficient against doping and temperature", "of": {"carriers": "holes"}, "method": {"name": "Boltzmann equation at a constant relaxation time, on HSE06's bands without spin–orbit coupling, as our own script fitted them to its levels and r²SCAN's", "program": "Our DFT code and BoltzTraP2 26.3.1", "known_error": "In our tests on five undoped semimetals at 300 K, it had the wrong sign in two, and missed the measured coefficients by 8 to 79 μV/K, while it gave another, Fe₂VAl, a false gap of about 1 eV. In later tests with our DFT code on ScAs and WSi₂, whose bands overlap by over 1 eV, it had the right signs, and missed their small coefficients by up to 7 μV/K. Our only test on a doped crystal whose bands overlap by over 0.1 eV in r²SCAN was Cu₃SbSe₄, which is really a semiconductor, and there it missed measured coefficients by up to 370 μV/K. Those tests were with spin–orbit coupling."}, "notes": ["BoltzTraP2 interpolated the bands from 469 k-points that symmetry leaves distinct, and misses further points near the edges by about 3 meV.", "Each mass is that of one parabolic band with as many holes and the same conductivity or Seebeck coefficient. Those are of the holes alone, and count the undoped crystal's own among them.", "The values without an axis are for grains of all orientations side by side.", "While one sign of carrier conducts, the coefficient depends on how the relaxation time changes with energy, and not on its length. The second set of values has scattering in proportion to the density of states, which in doped crystals missed measurements by more, nearly always falling short, and sometimes had the wrong sign. Among undoped semimetals it had the measured sign in CoSi, NbP, NbAs, TaAs and ScAs, but on r²SCAN's bands not in Fe₂VAl.", "Doping only moves the Fermi level in the static crystal's bands, which is crude at 10²¹ per cm³. Phonon drag and polarons are left out, and whether the crystal can be so doped or so heated isn't calculated.", "The remaining notes are on the crystal's structure and ground state.", "Er is calculated as trivalent, with its 4f electrons held in the core, so their moment and levels are left out. Its PAW file is pslibrary's, regenerated with an added f projector that was set by agreement with VASP."], "caution": "Some of these results are doubtful; see the notes after them.", "values": {"net_doping_per_cm3": [1e+18, 1e+19, 1e+20, 1e+21], "seebeck_coefficient_microvolt_per_K": {"300 K": [-19, -19, -14, 25], "600 K": [-18, -17, -9, 45], "900 K": [-12, -11, -3, 56]}, "seebeck_coefficient_with_scattering_by_density_of_states_microvolt_per_K": {"300 K": [-17, -17, -18, 15], "600 K": [-16, -16, -12, 27], "900 K": [-9, -8, -4, 26]}, "seebeck_coefficient_by_axis_microvolt_per_K": {"a": {"300 K": [-19, -18, -9, 30], "600 K": [-7, -6, 9, 56], "900 K": [7, 8, 21, 72]}, "c": {"300 K": [-19, -19, -15, 22], "600 K": [-23, -22, -17, 37], "900 K": [-21, -21, -15, 44]}}, "conductivity_over_relaxation_time_1e18_per_ohm_m_s": {"300 K": [37, 36, 34, 59], "600 K": [40, 40, 39, 59], "900 K": [44, 44, 44, 61]}, "conductivity_over_relaxation_time_by_axis_1e18_per_ohm_m_s": {"a": {"300 K": [16, 16, 15, 40], "600 K": [18, 18, 18, 39], "900 K": [22, 22, 22, 40]}, "c": {"300 K": [78, 78, 73, 97], "600 K": [82, 82, 79, 99], "900 K": [89, 89, 87, 100]}}, "undoped_seebeck_coefficient_microvolt_per_K": {"300 K": -19, "600 K": -18, "900 K": -12}, "undoped_seebeck_coefficient_with_scattering_by_density_of_states_microvolt_per_K": {"300 K": -17, "600 K": -16, "900 K": -9}, "undoped_seebeck_coefficient_by_axis_microvolt_per_K": {"a": {"300 K": -19, "600 K": -7, "900 K": 7}, "c": {"300 K": -19, "600 K": -23, "900 K": -21}}, "undoped_conductivity_over_relaxation_time_1e18_per_ohm_m_s": {"300 K": 37, "600 K": 40, "900 K": 44}, "undoped_conductivity_over_relaxation_time_by_axis_1e18_per_ohm_m_s": {"a": {"300 K": 16, "600 K": 18, "900 K": 22}, "c": {"300 K": 78, "600 K": 82, "900 K": 89}}, "undoped_carriers_of_each_sign_per_cm3": {"300 K": 1.4e+20, "600 K": 1.9e+20, "900 K": 2.6e+20}, "fermi_level_below_the_valence_band_top_eV": {"300 K": [0.22, 0.22, 0.25, 0.45], "600 K": [0.22, 0.22, 0.24, 0.45], "900 K": [0.22, 0.22, 0.24, 0.44]}, "conductivity_mass_in_electron_masses": {"300 K": [0.22, 0.22, 0.25, 0.48], "600 K": [0.28, 0.28, 0.3, 0.48], "900 K": [0.34, 0.34, 0.36, 0.5]}, "seebeck_mass_in_electron_masses": {"300 K": [0.4, 0.4, 0.46, 0.85], "600 K": [0.53, 0.53, 0.57, 0.86], "900 K": [0.63, 0.63, 0.66, 0.85]}, "highest_power_factor_over_relaxation_time_1e10_W_per_m_K2_s": {"300 K": 4.5, "600 K": 12, "900 K": 19}, "doping_at_that_power_factor_per_cm3": {"300 K": 8e+20, "600 K": 1e+21, "900 K": 1e+21}, "seebeck_coefficient_at_that_power_factor_microvolt_per_K": {"300 K": 31, "600 K": 45, "900 K": 56}, "overlap_of_these_bands_eV": 0.32}, "structure": {"cell": {"a": 7.077, "c": 4.163}, "sites": [["Er", "3f", 0.4156, 0, 0], ["Ag", "3g", 0.7481, 0, 0.5], ["Ge", "1a", 0, 0, 0], ["Ge", "2d", "1/3", "2/3", 0.5]], "relaxed_in": "r²SCAN", "starting_structure": "a measured one from the Crystallography Open Database"}, "ground_state": {"method": "r²SCAN", "program": "our DFT code", "energy_above_hull_meV_per_atom": 0, "magnetic_order_without_4f_moments": "none"}, "notes_on_the_results": {"notes": ["The bands are r²SCAN's, corrected by a fit to HSE06's own levels at 61 k-points. Near the edges the fit misses a point that is left out of it by about 11 meV, on average.", "The bands have an overlap of 0.32 eV, against an overlap of 0.33 eV in r²SCAN. A narrow gap or an overlap can change much with the method, and these results with it. The 4f electrons of Er are held in the core. That leaves out their moments, which would scatter the carriers, and their levels, which may lie in the gap and trap them.", "Within 0.3 eV of their top, the valence bands have maxima at a point near k = (0, 0, 0.1) (2 valleys) and at Γ (one valley, shared by 2 bands, 0.26 eV lower). Here k is in the reciprocal axes of the conventional cell. Valleys with a barrier of under 15 meV between them count as one.", "These bands leave out spin–orbit coupling, which our DFT code can't give with the PAW files that we made to hold 4f in the core. It would change the coefficient wherever it splits or moves a band's edge. In VASP's r²SCAN, the bands have an overlap of 0.33 eV with it, and an overlap of 0.33 eV without.", "If the real crystal has a gap, even HSE06 may leave it too narrow or closed, since the structure was relaxed without one, which can move the bonds that set it.", "The undoped crystal's own electrons and holes change the coefficient by 10 μV/K or more up to 10²⁰ per cm³ at 300 K, up to 10²⁰ at 600 K and up to 10²¹ at 900 K, and the second set's often at heavier doping and lower temperature too. Those values, of which some even have their sign reversed, hang on the overlap, and on giving electrons and holes the same relaxation time.", "The undoped values hang on the overlap, and the coefficient above all on the assumption that electrons and holes have the same relaxation time.", "The highest power factor is sought among the dopings of 10¹⁷ to 10²¹ per cm³ that give the coefficient the carriers' own sign, and leave the Fermi level within 0.5 eV of the overlap. At 600 and 900 K it is still rising at one of those limits. At 300, 600 and 900 K its coefficient is under 100 μV/K in size, so the carriers' own conduction of heat would leave a poor thermoelectric.", "The remaining notes are on the crystal's structure and ground state.", "Learned potentials relaxed some other structures of this formula and put them higher, and DFT didn't calculate them, so one may still be lower."]}, "run_times": {"this_property": ["Our DFT code, r²SCAN single point with band energies, 4 runs (9 atoms, 360 k-points): from 24 s (bands at 9 k-points) to 34 s (bands at 77 k-points) on 4 vCPUs, summing to 2.0 min.", "Our DFT code, r²SCAN single point with band energies, 3 runs (9 atoms, 360 k-points): from 19 s (bands at 183 k-points) to 22 s (bands at 127 k-points) on 16 vCPUs (Intel Xeon), summing to 62 s.", "Gaussian-process model of a hybrid's correction to the bands, 4 runs: 2 to 3 s each on 4 vCPUs (AMD EPYC), summing to 9 s.", "Our DFT code, HSE06 single point with band energies, 3 runs (9 atoms, 45 k-points, light settings): from 2.5 min (bands at 16 k-points) to 4.5 min (bands at 20 k-points) on 16 vCPUs, summing to 9.7 min.", "BoltzTraP2, band interpolation and Boltzmann transport (9 atoms, 8 bands, 469 irreducible k-points): 17 s on 4 vCPUs (AMD EPYC).", "BoltzTraP2, band interpolation and search for valleys (9 atoms, 8 bands, 469 irreducible k-points): 14 s on 4 vCPUs (AMD EPYC).", "Together these used 3.0 vCPU-hours."]}}